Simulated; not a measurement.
{"formula": "Na2Mn2TiSe6", "space_group": "C2/m", "property": "relaxed structure and formation energy", "method": {"name": "r²SCAN", "program": "dft", "known_error": "On compounds other than oxides and halides in our tests, it missed measured formation enthalpies by 0.06 eV per atom and volumes by 1.6% on average. Its competing phases and elements may have used any of our builds. Put on one zero, their energies agreed within 0.13 meV per atom in nine of ten, but about one magnetic run in fifty ended in another state."}, "notes": ["A learned potential took the relaxation's first steps, and DFT finished it. No distortion of lower symmetry was looked for, except any that an order of spins or orbitals brings, so the crystal may be unstable against one.", "The hull is built from a list of measured and predicted phases of these elements, in the same method. Most of those were relaxed by a learned potential and then loosely by DFT, which in a few left the potential's cell as it was.", "In our tests the cohesive energies of 22 transition metals missed by 0.4 eV per atom on average, and a compound carries its elements' errors in proportion.", "A label such as Se1 counts that element's sites, in the structure's order.", "Our list of phases has no other structure of this formula, so none was compared.", "Its gap is called direct or indirect in the zone of the magnetic cell, which is twice as large as the crystal's primitive cell and folds its bands.", "r²SCAN can choose the wrong magnetic order, or give one to a crystal that really has none."], "caution": "Some of these results are doubtful; see the notes after them.", "values": {"formation_energy_eV_per_atom": -1.088, "energy_above_hull_meV_per_atom": 4, "cohesive_energy_eV_per_atom": 3.68, "band_gap_eV": 0.39, "gap_is_direct": false, "least_direct_gap_eV": 0.49, "density_g_per_cm3": 4.43, "volume_Å3_per_atom": 23.06, "magnetic_order": "antiferromagnetic", "kind_of_order_is_decided_in_this_method": true, "net_moment_μB_per_formula_unit": 0.0, "dimensions_of_bonding": 3, "is_polar": false, "nearest_neighbours_Å": {"Mn–Se": 2.51, "Ti–Se": 2.53, "Na–Se": 2.93}, "neighbours": {"Na": "6 Se (2 at 2.93, 2 at 2.97 and 2 at 3.01 Å) [NaSe₆ octahedron, angles 75 to 105°]", "Mn": "6 Se (2 at 2.51, 2 at 2.52 and 2 at 2.80 Å) [MnSe₆ octahedron, uneven bonds, angles 86 to 94°]", "Ti": "6 Se (4 at 2.53 and 2 at 2.66 Å) [TiSe₆ octahedron]", "Se1": "2 Mn at 2.52 Å, 1 Ti at 2.66 Å and 2 Na at 3.01 Å", "Se2": "2 Mn at 2.51 and 2.80 Å, 1 Ti at 2.53 Å and 2 Na at 2.93 and 2.97 Å"}, "shortest_distances_of_other_pairs_Å": {"Mn–Ti": 3.6, "Mn–Mn": 3.66, "Na–Na": 3.67}, "lowest_mixture_of_other_formulas": [{"formula": "NaMn2Se3", "space_group": "P-3m1", "share_of_atoms": 0.364, "formation_energy_eV_per_atom": -0.992, "structure_is_by_analogy": true}, {"formula": "Na2TiSe3", "space_group": "C2/m", "share_of_atoms": 0.364, "formation_energy_eV_per_atom": -1.349, "structure_is_by_analogy": true}, {"formula": "MnSe2", "space_group": "P-3m1", "share_of_atoms": 0.182, "formation_energy_eV_per_atom": -0.675, "structure_is_by_analogy": true}, {"formula": "TiSe2", "space_group": "P-3m1", "share_of_atoms": 0.091, "formation_energy_eV_per_atom": -1.297, "structure_is_from": "the Materials Project"}], "energy_above_that_mixture_meV_per_atom": 4}, "structure": {"cell": {"a": 6.664, "b": 10.858, "c": 7.424, "beta": 109.17}, "sites": [["Na", "4g", 0, 0.1691, 0], ["Mn", "4h", 0, 0.3314, 0.5], ["Ti", "2c", 0, 0, 0.5], ["Se", "4i", 0.2701, 0, 0.304], ["Se", "8j", 0.2206, 0.167, 0.711]], "relaxed_in": "r²SCAN", "before_relaxation": {"source": "a calculated one from the Alexandria database", "space_group": "C2/m", "cell": {"a": 6.628, "b": 10.914, "c": 7.514, "beta": 108.69}, "sites": [["Na", "4g", 0, 0.1678, 0], ["Mn", "4h", 0, 0.3302, 0.5], ["Ti", "2c", 0, 0, 0.5], ["Se", "4i", 0.2721, 0, 0.3059], ["Se", "8j", 0.224, 0.1673, 0.7074]]}}, "notes_on_the_results": {"notes": ["Through its 6 Se, Na shares edges with 3 Na, 4 Mn and 2 Ti, and corners with 4 Mn and 2 Ti. Through its 6 Se, Mn shares edges with 4 Na, 3 Mn and 3 Ti, and corners with 4 Na. Through its 6 Se, Ti shares edges with 4 Na and 6 Mn, and corners with 4 Na.", "The formation energy is relative to bcc Na, antiferromagnetic δ-Mn (lower in r²SCAN than its usual form), ω-Ti (lower in r²SCAN than its usual form) and trigonal Se.", "The MnSe₂ in the mixture lies 46 meV per atom below a measured form, which is in space group Pa-3 (COD 1010097).", "Without a U, the gap in r²SCAN of a compound with moments on an open d shell can be several times too narrow."]}, "run_times": {"relaxation_and_ground_state": ["The learned potential PET-OMat, first guess at the structure, which DFT may not use (11 atoms): 7 s on 4 vCPUs (Intel Xeon).", "r²SCAN single point, 7 runs (11 atoms, spin-polarised): from 19 s (45 k-points) to 40 s (84 k-points, light settings) on 4 vCPUs (Intel Xeon), summing to 3.3 min.", "r²SCAN single point, 14 runs (spin-polarised): from 8 s (22 atoms, 48 k-points, light settings) to 28 s (22 atoms, 90 k-points) on 16 vCPUs (Intel Xeon), summing to 3.6 min.", "r²SCAN relaxation, 2 runs (spin-polarised, 6 steps): 22 s (11 atoms, 180 k-points) and 53 s (22 atoms, 48 k-points) on 16 vCPUs (Intel Xeon).", "r²SCAN single point with band energies, 3 runs (22 atoms, 90 k-points, spin-polarised): from 49 s (bands at 83 k-points) to 2.1 min (bands at 152 k-points) on 16 vCPUs, summing to 3.9 min.", "Together these used 2.6 vCPU-hours."]}}